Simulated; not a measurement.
{"formula": "TiRhPdSn", "space_group": "I-4m2", "property": "Bader charges", "method": {"name": "r²SCAN, with Bader's analysis of the density", "program": "our DFT code", "known_error": "In our tests on over 100 crystals, our DFT code's and VASP's mean charges of an element differed by 0.01 e in the median, and by about 0.3 e at most, in perchlorates, where our DFT code's match a calculation with all the electrons."}, "notes": ["A Bader charge is not an oxidation state: in a salt it's usually smaller, and in an alloy it also counts how the atoms share the space.", "Our own script averages the atoms' charges, and gives any maximum of the density on a bond between two like atoms of a non-metal or metalloid to those atoms.", "Electrons between the atoms, as in an electride, count as an atom's unless the density has a maximum there.", "The values leave out spin–orbit coupling.", "The remaining notes are on the crystal's structure and ground state.", "r²SCAN can give a metal moments that are too large, or that the real one lacks, and can choose the wrong order."], "values": {"mean_charges_e": {"Ti": 1.44, "Rh": -0.93, "Pd": -0.75, "Sn": 0.25}, "mean_basin_volumes_Å3": {"Ti": 10.1, "Rh": 18.7, "Pd": 17.8, "Sn": 17.3}}, "structure": {"cell": {"a": 4.141, "c": 7.454}, "sites": [["Ti", "2a", 0, 0, 0], ["Rh", "2c", 0, 0.5, 0.25], ["Pd", "2d", 0, 0.5, 0.75], ["Sn", "2b", 0, 0, 0.5]], "relaxed_in": "r²SCAN", "starting_structure": "a calculated one from the Alexandria database"}, "ground_state": {"method": "r²SCAN", "program": "our DFT code", "energy_above_hull_meV_per_atom": 46, "magnetic_order": "ferromagnetic"}, "run_times": {"this_property": ["Our DFT code, r²SCAN single point with Bader charges (4 atoms, 3,456 k-points, spin-polarised): 1.9 min on 4 vCPUs (AMD EPYC)."]}}